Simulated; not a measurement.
{"formula": "K4Fe2O5", "space_group": "P2_1/c", "property": "surface energy and band edges", "of": {"face": "(0 1 0)", "termination": "O, with O at 0.52 Å and KFe at 0.69 Å beneath it as cut"}, "method": {"name": "r²SCAN+U (U = 2.5 eV on Fe) on a slab, with HSE06 for the band edges that are marked so", "program": "dft", "known_error": "Magnets with a gap are untested, and on ten faces of other crystals ionisation energies were on average 0.8 eV too low in r²SCAN and 0.4 eV off in HSE06, and up to 1.7 and 1.1 too low. No slab in those tests had a U."}, "notes": ["The slab was started in the crystal's magnetic order, and no other was tried at the face.", "The band edges are the crystal's own, and leave out the face's states in the gap.", "The moments are sizes, for each element's outermost atoms, however deep those lie. Each is within a sphere whose radius is about 0.4 of its atom's shortest bond, so a change in that bond at the face changes the value by that alone.", "The cut parts a slightly buckled plane of atoms, and a face that ends in the whole plane can have very different values.", "The cut breaks 19.3 K–O (2.63 to 3.44 Å) and 3.2 Fe–O (1.92 Å) bonds per nm², for the two new faces together.", "With a U, the d or f electrons at a face may have several states, and no other was sought.", "The slab is bare and stoichiometric. A learned potential (PET-OMat) chose its cut and starting positions, from which r²SCAN+U relaxed it, with its middle held. A reconstruction may have been missed.", "The remaining notes are on the crystal's structure and ground state.", "In our tests on oxides, the gap in r²SCAN with a U missed measured ones by 0.5 eV on average, and was about as often too wide as too narrow.", "r²SCAN+U can choose the wrong magnetic order, or give one to a crystal that really has none."], "caution": "Some of these results are doubtful; see the notes after them.", "structure": {"cell": {"a": 6.401, "b": 5.923, "c": 9.972, "beta": 103.51}, "sites": [["K", "4e", 0.2332, 0.1213, 0.4836], ["K", "4e", 0.4043, 0.5913, 0.6629], ["Fe", "4e", 0.0932, 0.6135, 0.3449], ["O", "2a", 0, 0, 0], ["O", "4e", 0.0996, 0.1455, 0.7301], ["O", "4e", 0.3633, 0.7341, 0.403]], "relaxed_in": "r²SCAN+U (U = 2.5 eV on Fe)", "starting_structure": "a calculated one from the Materials Project", "slab": {"atoms": 66, "thickness_A": 17.8, "surface_cell": {"a": 6.4, "b": 9.97, "gamma": 103.5}}}, "values": {"surface_energy_J_per_m2": 0.85, "ionisation_energy_eV": 3.94, "electron_affinity_eV": 0.65, "ionisation_energy_hse06_eV": 4.59, "electron_affinity_hse06_eV": 0.32, "gap_at_face_eV": 1.17, "filled_surface_states_above_valence_top_eV": 0.39, "empty_surface_states_below_conduction_bottom_eV": 1.74, "tensile_surface_stress_averaged_over_directions_N_per_m": 0.3, "outer_atoms_move_out_from_slab_middle_A": {"O": 0.13}, "moment_within_spheres_of_topmost_atoms_μB": {"Fe": 3.4}, "their_moment_within_spheres_in_the_crystal_μB": {"Fe": 3.63}}, "ground_state": {"method": "r²SCAN+U", "program": "dft", "energy_above_hull_meV_per_atom": 0, "magnetic_order": "antiferromagnetic"}, "notes_on_the_results": {"notes": ["Relaxing moves K atoms by up to 1.0 Å, so the values are of a face that has rearranged, and may no longer end as it was cut.", "The remaining notes are on the crystal's structure and ground state.", "Learned potentials relaxed some other structures of this formula and put them higher, and DFT didn't calculate them, so one may still be lower."]}, "run_times": {"this_property": ["The learned potential PET-OMat, first guess at the structure, which DFT may not use (22 atoms): 11 s on 4 vCPUs (AMD EPYC).", "The learned potential PET-OMat, screening and relaxations of candidate slabs, 4 runs: from 59 s (at most 96 atoms, 1 face) to 4.9 min (at most 96 atoms, 15 faces) on 16 vCPUs, summing to 10 min.", "r²SCAN+U relaxation in a fixed cell, 6 runs (spin-polarised, cell with vacuum): from 59 s (66 atoms, 6 k-points, 4 steps) to 3.2 min (88 atoms, 8 k-points, 5 steps) on 16 vCPUs (AMD EPYC), summing to 10 min.", "r²SCAN+U single point, 12 runs (spin-polarised): from 19 s (22 atoms, 60 k-points) to 4.3 min (88 atoms, 15 k-points, cell with vacuum) on 16 vCPUs, summing to 14 min.", "r²SCAN+U single point with band energies, 3 runs (spin-polarised, cell with vacuum): from 2.4 min (66 atoms, 12 k-points, bands at 18 k-points) to 7.2 min (88 atoms, 15 k-points, bands at 17 k-points) on 16 vCPUs (AMD EPYC), summing to 13 min.", "r²SCAN+U single point with band energies, 2 runs (22 atoms, bands at 1 k-point, spin-polarised): 27 s (18 k-points) and 31 s (24 k-points) on 4 vCPUs (Intel Xeon).", "HSE06 single point with band energies (22 atoms, 18 k-points, bands at 3 k-points, spin-polarised): 56 s on 16 vCPUs (AMD EPYC).", "HSE06 single point, 3 runs (spin-polarised, cell with vacuum): from 2.2 min (44 atoms, 6 k-points) to 7.0 min (66 atoms, 6 k-points) on 16 vCPUs, summing to 11 min.", "Together these used 16 vCPU-hours.", "These runs were for 3 cuts of its faces together."]}}